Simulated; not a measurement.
{"formula": "Dy2PtAl6Si4", "space_group": "R-3m", "property": "orbital make-up of the electronic states", "method": {"name": "r²SCAN, with Löwdin's projections of the states", "program": "our DFT code", "known_error": "In our tests on 61 crystals, our DFT code and VASP agreed within 0.05 eV on a centre and 1 point on a share nine times in ten, but another choice of orbitals often changes a share by 10 to 60% of itself, and typically moves a centre by 0.1 eV, or by 0.3 for an early metal's d and 0.7 for a metal's p."}, "notes": ["Our DFT code projects the states on free atoms' orbitals, made orthogonal by Löwdin's method, and our own script averages over energy, so counts and shares are approximate.", "A shell's centre is the mean energy of the middle 80% of its filled states, over all its element's atoms, and its marks are the means around their 10% and 90% points. Its count includes its share of the bonds, so a formally empty shell has one too.", "Energies are from the Fermi level, and states are counted down to −12 eV, or −17 for Dy 5d, Al 3p and Si 3p. A shell may have gaps between its marks, so its centre is a mean and needn't be a level. Weight in a distant band can pull a mark far out, and the centre too.", "Densities of states are of both spins, and are converged to about 5%, except beside narrow peaks and in dips. Those at the Fermi level are averaged over about 0.1 eV, so beside a steep edge they take in its tail.", "The rest of the states lies in shells that aren't named, such as most elements' outer s, or in no orbital, as between the atoms. Most metals' empty p shells aren't projected on, so their neighbours' counts and shares take in part of that weight.", "The d shell of Dy is wide enough to take in part of the neighbours' states, so its weight in the filled states and at the Fermi level can be too high.", "These states are calculated without spin–orbit coupling, which would split Pt 5d.", "The remaining notes are on the crystal's structure and ground state.", "Dy is calculated as trivalent, with its 4f electrons held in the core, so their moment and levels are left out. Its PAW file is pslibrary's, regenerated with an added f projector that was set by agreement with VASP.", "The ground state's values with spin–orbit coupling are our DFT code's without it, plus the changes that VASP finds in r²SCAN, since our DFT code can't add it with our PAW files that hold 4f electrons in the core."], "structure": {"cell": {"a": 4.146, "c": 50.759}, "sites": [["Dy", "6c", 0, 0, 0.4337], ["Pt", "3a", 0, 0, 0], ["Al", "6c", 0, 0, 0.0497], ["Al", "6c", 0, 0, 0.1849], ["Al", "6c", 0, 0, 0.3182], ["Si", "6c", 0, 0, 0.135], ["Si", "6c", 0, 0, 0.2662]], "relaxed_in": "r²SCAN", "starting_structure": "a measured one from the Crystallography Open Database"}, "values": {"filled_shells": {"Dy 5d": {"electrons_per_atom": 2.2, "centre_eV": -3.04, "lower_mark_eV": -7.5, "upper_mark_eV": -0.7}, "Pt 5d": {"electrons_per_atom": 9.0, "centre_eV": -4.83, "lower_mark_eV": -6.2, "upper_mark_eV": -3.1}, "Al 3p": {"electrons_per_atom": 2.0, "centre_eV": -4.56, "lower_mark_eV": -9.3, "upper_mark_eV": -1.2}, "Si 3p": {"electrons_per_atom": 3.2, "centre_eV": -3.32, "lower_mark_eV": -6.2, "upper_mark_eV": -1.4}}, "states_at_the_fermi_level_per_eV_per_atom": 0.21, "mean_states_per_eV_per_atom_in_ranges_from_the_fermi_level": {"−1.5 to 0 eV": 0.24, "−0.3 to 0 eV": 0.21, "0 to 0.3 eV": 0.22, "0 to 1.5 eV": 0.35}, "shares_at_the_fermi_level_percent": {"Dy 5d": 29, "Al 3p": 29, "Si 3p": 18, "Pt 5d": 3, "the rest": 21}, "states_at_the_fermi_level_per_eV_per_atom_of_its_element": {"Dy 5d": 0.4, "Pt 5d": 0.077, "Al 3p": 0.13, "Si 3p": 0.12}}, "ground_state": {"method": "r²SCAN", "program": "our DFT code", "energy_above_hull_meV_per_atom": 0, "magnetic_order_without_4f_moments": "none"}, "notes_on_the_results": {"notes": ["Within 1.5 eV of the Fermi level the density of states, per eV and atom and averaged over about 0.1 eV, is highest (0.53) at +1.45 eV. Within 1.5 eV of the Fermi level it is lowest (0.20) at −0.40 eV."]}, "run_times": {"this_property": ["Our DFT code, r²SCAN single point with density of states (13 atoms, 10×10×10 k-mesh, 18×18×18 k-mesh for the density of states): 46 s on 16 vCPUs (AMD EPYC)."]}}